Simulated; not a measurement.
{"formula": "C19H13N", "space_group": "C2/c", "property": "effective masses", "method": {"name": "r²SCAN+rVV10 without spin–orbit coupling or phonons, as the bare bands' conductivity masses, averaged over each edge's carriers at 300 K", "program": "The DFT code and BoltzTraP2 26.3.1"}, "notes": ["A carrier's mass is the harmonic mean over directions.", "The distance to the next band is the least at one k-point, among the states within 0.1 eV of the edge.", "Values are capped at 50 mₑ. A heavier mass is only rough, and the interpolation's noise can make it far too light.", "Coordinates of k are in the reciprocal axes of the conventional cell.", "The remaining notes are on the crystal's structure and ground state.", "In a crystal of molecules, the gap in r²SCAN+rVV10 was typically 35 to 45% narrower than by G₀W₀ in our tests."], "structure": {"cell": {"a": 5.991, "b": 20.713, "c": 9.946, "beta": 102.31}, "sites": [["C", "4e", 0, 0.0032, 0.25], ["C", "4e", 0, 0.7952, 0.25], ["C", "4e", 0, 0.9315, 0.25], ["C", "8f", 0.0697, 0.3273, 0.4711], ["C", "8f", 0.0715, 0.3957, 0.4704], ["C", "8f", 0.1114, 0.4296, 0.1009], ["C", "8f", 0.1156, 0.2946, 0.1012], ["C", "8f", 0.1372, 0.1055, 0.1865], ["C", "8f", 0.143, 0.0385, 0.1835], ["C", "8f", 0.1901, 0.1719, 0.8237], ["C", "8f", 0.1914, 0.1023, 0.8234], ["H", "4e", 0, 0.7427, 0.25], ["H", "8f", 0.1074, 0.4819, 0.1016], ["H", "8f", 0.1168, 0.2423, 0.1043], ["H", "8f", 0.2166, 0.3017, 0.5294], ["H", "8f", 0.2216, 0.4209, 0.526], ["H", "8f", 0.2483, 0.1332, 0.1346], ["H", "8f", 0.2576, 0.0139, 0.1297], ["N", "4e", 0, 0.1394, 0.25]], "relaxed_in": "r²SCAN+rVV10", "starting_structure": "a measured one from the Crystallography Open Database"}, "values": {"electron_mass_mₑ": 3.7, "electron_masses_by_direction_mₑ": {"at 2° from a": 1.5, "at 2° from the normal to the ab plane": 8.1, "along b": "over 50"}, "electron_density_of_states_mass_mₑ": 5.8, "effective_density_of_conduction_states_at_300_K_per_cm3": 3.5e+20, "conduction_bottom_at": "zone-boundary point k = (0.5, 0.5, −0.5)", "distance_to_the_next_conduction_band_eV": 0.0, "hole_mass_mₑ": 6.8, "hole_masses_by_direction_mₑ": {"at 3° from a": 3.0, "along b": 17, "at 3° from the normal to the ab plane": 18}, "hole_density_of_states_mass_mₑ": 6.7, "effective_density_of_valence_states_at_300_K_per_cm3": 4.3e+20, "valence_top_at": "near k = (0.48, 0, −0.32)", "distance_to_the_next_valence_band_eV": 0.0}, "ground_state": {"method": "r²SCAN+rVV10", "program": "dft", "energy_above_hull_meV_per_atom": 174, "magnetic_order": "none"}, "notes_on_the_results": {"notes": ["The conduction band comes within 0.02 eV of its bottom at a point near k = (0.48, 0, −0.32) too.", "Electrons, whose edge lies at the zone-boundary point k = (0.5, 0.5, −0.5): 1.50 mₑ at 2° from a, 8.05 at 2° from the normal to the ab plane and 66 along b, with a harmonic mean of 3.72. Their band comes within 0.02 eV of that edge at a point near k = (0.48, 0, −0.32), where the gap counts as direct. Their density-of-states mass, with all bands and valleys, is 5.83 mₑ. At the edge's own wavevector, the next band lies 0.16 eV higher. Among the states within 0.1 eV of the edge, that vertical distance falls to zero.", "The remaining notes are on the crystal's structure and ground state.", "Its volume ends 5% smaller than in the measured structure from which it began. The calculation leaves out thermal and zero-point expansion."], "on_the_method": {"known_error": "We have no test on crystals of molecules or on bands as narrow as its electrons' and holes', whose masses depend strongly on the functional, and whose real carriers often hop as small polarons."}}, "run_times": {"this_property": ["r²SCAN+rVV10 single point with band energies, 6 runs (66 atoms, 20 k-points): from 11 s (bands at 2 k-points) to 79 s (bands at 320 k-points) on 16 vCPUs (Intel Xeon), summing to 4.5 min.", "BoltzTraP2, band interpolation and Boltzmann transport (66 atoms, 4 bands, 293 irreducible k-points): 3 s on 4 vCPUs (Intel Xeon).", "Together these used 73 vCPU-minutes."]}}